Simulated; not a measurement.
{"formula": "FrMgP", "space_group": "P4/nmm", "property": "spin–orbit splittings at the band edges", "method": {"name": "r²SCAN with spin–orbit coupling", "program": "dft", "known_error": "In our tests on 11 semiconductors with no atom heavier than tellurium, r²SCAN's split-off energies were typically 5% under the measured ones (in Carrier and Wei, arXiv:cond-mat/0403409), while its gaps are usually too narrow, and its spin splittings have had only one test against measurement (Sakano et al., arXiv:1205.3005)."}, "notes": ["The bands, and so the gap, were made self-consistent with spin–orbit coupling, with no atom moved.", "The crystal has an inversion, which with time reversal keeps every level twofold, so no band's spins are split.", "The remaining notes are on the crystal's structure and ground state.", "Nearly all the compounds of Fr from which the hull is built are copies of like elements' compounds, so a missing competing phase is likelier than usual.", "The gap in r²SCAN+rVV10 is typically 20 to 30% too narrow, by our tests."], "values": {"r²SCAN_gap_without_the_coupling_eV": 1.77, "r²SCAN_gap_with_the_coupling_eV": 1.72, "valence_top_at": "Γ", "conduction_bottom_at": "Γ", "valence_spin_splitting_meV": 0, "valence_spin_splitting_coefficient_α_eV_Å": 0, "conduction_spin_splitting_meV": 0, "conduction_spin_splitting_coefficient_α_eV_Å": 0}, "structure": {"origin_choice": 2, "cell": {"a": 4.496, "c": 8.902}, "sites": [["Fr", "2c", 0.25, 0.25, 0.351], ["Mg", "2a", 0.75, 0.25, 0], ["P", "2c", 0.25, 0.25, 0.846]], "relaxed_in": "r²SCAN+rVV10", "starting_structure": "a guess, made by putting other elements into another crystal's structure, with its cell estimated from like compounds, by learned potentials and a fit to DFT's volumes"}, "ground_state": {"method": "r²SCAN+rVV10", "program": "dft", "energy_above_hull_meV_per_atom": 0, "magnetic_order": "none"}, "notes_on_the_results": {"notes": ["Without the coupling, neither edge is a threefold level that lies clear of the other bands, so no split-off energy is given."]}, "run_times": {"this_property": ["r²SCAN single point, 2 runs (6 atoms): 12 s (75 k-points) and 21 s (216 k-points) on 4 vCPUs (Intel Xeon).", "r²SCAN single point with band energies, 2 runs (6 atoms, 75 k-points): 11 s (bands at 3 k-points) and 25 s (bands at 58 k-points) on 4 vCPUs (Intel Xeon).", "r²SCAN+SOC single point with band energies (6 atoms, 75 k-points, with a search for the band edges over many further k-points): 76 s on 16 vCPUs (Intel Xeon).", "Together these used 25 vCPU-minutes."]}}